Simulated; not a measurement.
{"formula": "Ba2TiGe2O8", "space_group": "P4bm", "property": "dielectric response", "method": {"name": "r²SCAN perturbation theory, at 0 K", "program": "dft", "known_error": "In our tests against measurements, in r²SCAN, electronic permittivities under 5, in transition metals' compounds, were typically 10% off (4 crystals), and static ones from 20 to 40 were 16% off (20, mostly measured at room temperature)."}, "notes": ["The indices and the reflectance, at normal incidence, hold well below the gap and above the vibrations, and the polarisability is by Clausius and Mossotti's relation. A single permittivity is a mean over directions, and the single index and the reflectance follow from the mean electronic permittivity. The principal indices are listed lowest first, and the birefringence is their spread.", "Tensors have x along a and y in the plane of a and b, and a Born tensor is that of the atom at its site's listed position, with a row for each direction of the field. An element's sites are numbered in the structure's order.", "The listed frequencies are harmonic, at Γ and transverse, with each degenerate set given once. Stability away from Γ wasn't calculated.", "The static permittivity is for a cell that keeps its shape, so it leaves out any part from a piezoelectric strain.", "The remaining notes are on the crystal's structure and ground state.", "A measured crystal that otherwise matches it is reported with a distortion to a lower symmetry, which the calculated one lacks.", "In a wide-gap oxide of Ti, V, Nb, Ta, Mo or W, the gap in r²SCAN is typically 0 to 15% below the measured edge of absorption, by our tests."], "caution": "Some of these results are doubtful; see the notes after them.", "structure": {"cell": {"a": 8.762, "c": 5.366}, "sites": [["Ba", "4c", 0.172, 0.672, 0], ["Ti", "2a", 0, 0, 0.4425], ["Ge", "4c", 0.3681, 0.8681, 0.4784], ["O", "2a", 0, 0, 0.7568], ["O", "2b", 0.5, 0, 0.3416], ["O", "4c", 0.3729, 0.8729, 0.7971], ["O", "8d", 0.0807, 0.1985, 0.3297]], "relaxed_in": "r²SCAN", "starting_structure": "a calculated one from the Materials Project"}, "values": {"static_permittivity": 21.4, "electronic_permittivity": 3.28, "ionic_permittivity": 18.2, "refractive_index": 1.81, "principal_refractive_indices": [1.789, 1.823, 1.823], "birefringence": 0.034, "reflectance_below_the_gap": 0.083, "electronic_polarisability_Å3_per_formula_unit": 21.2, "static_permittivity_tensor": [[27.9, 0, 0], [0, 27.9, 0], [0, 0, 8.43]], "electronic_permittivity_tensor": [[3.32, 0, 0], [0, 3.32, 0], [0, 0, 3.2]], "born_charges_e": [{"site": "Ba", "mean": 2.73, "tensor": [[2.73, 0.24, 0.04], [0.24, 2.73, 0.04], [0.05, 0.05, 2.74]]}, {"site": "Ti", "mean": 3.97, "tensor": [[4.55, -0.02, 0], [0.02, 4.55, 0], [0, 0, 2.83]]}, {"site": "Ge", "mean": 3.2, "tensor": [[3.36, -0.12, 0.06], [-0.12, 3.36, 0.06], [0.03, 0.03, 2.9]]}, {"site": "O1", "mean": -1.53, "tensor": [[-1.05, 0, 0], [0, -1.05, 0], [0, 0, -2.51]]}, {"site": "O2", "mean": -2.11, "tensor": [[-2.34, -0.79, 0], [-0.79, -2.34, 0], [0, 0, -1.66]]}, {"site": "O3", "mean": -1.81, "tensor": [[-1.66, -0.11, 0], [-0.11, -1.66, 0], [-0.01, -0.01, -2.09]]}, {"site": "O4", "mean": -2.15, "tensor": [[-1.83, -0.64, 0.15], [-0.66, -3.18, 0.06], [0.13, 0.07, -1.44]]}], "infrared_active_frequencies_cm-1": [35, 71, 91, 96, 108, 118, 132, 152, 170, 171, 182, 197, 225, 238, 253, 292, 307, 350, 363, 376, 441, 468, 480, 508, 741, 743, 787, 796, 857, 879, 901], "permittivity_that_each_adds": [12.0, 0.32, 0.09, 0.01, 0.6, 1.24, 0.09, 0.01, 0.0, 0.09, 0.01, 0.06, 0.13, 0.01, 0.02, 1.59, 0.8, 0.01, 0.0, 0.13, 0.11, 0.05, 0.01, 0.15, 0.2, 0.26, 0.01, 0.06, 0.03, 0.0, 0.05], "other_optical_frequencies_cm-1": [34, 49, 75, 89, 112, 133, 137, 137, 196, 216, 277, 313, 340, 342, 358, 381, 448, 458, 506, 710, 791, 813, 840, 900], "highest_polar_longitudinal_frequency_cm-1": 935}, "ground_state": {"method": "r²SCAN", "program": "dft", "energy_above_hull_meV_per_atom": 9, "magnetic_order": "none"}, "notes_on_the_results": {"notes": ["Of the 18.2 that the ions add to the mean permittivity, 12.0 comes from the vibration at 35 cm⁻¹ (kinetic energy 59% Ba, 27% O and 10% Ge) and 1.59 from that at 292 cm⁻¹ (77% O and 16% Ge). The polar vibrations' mean frequency, weighted by what each adds and taken over inverse squares, is 42 cm⁻¹.", "The lowest optical vibration's kinetic energy is 100% Ba, and the highest one's 86% O and 10% Ti.", "The stiffness against its softest strain is too small, or too uncertain, to tell whether the structure is mechanically stable."]}, "run_times": {"this_property": ["r²SCAN DFPT Γ-point phonons, permittivity and Born charges with their ground state (26 atoms, 24 k-points, further k-points of its own for the field's response): 95 s on 16 vCPUs (AMD EPYC)."]}}